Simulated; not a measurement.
{"formula": "AlAs", "space_group": "F-43m", "property": "point defect", "of": {"defect": "As vacancy"}, "method": {"name": "HSE06 supercell at one k-point, with the atoms relaxed from where r²SCAN left them after a search in PBEsol, and corrected for its size", "program": "VASP 6.6.1, with our DFT code for the band gap and the permittivities, and pydefect 0.10.1 for the correction", "known_error": "Seven anion vacancies' levels were 0.5 eV from measured ones on average; those tests had no relaxation in the hybrid."}, "notes": ["Only the nearest neighbours are listed, so longer bonds may be left out.", "The remaining notes are on the crystal's structure and ground state.", "The gap in r²SCAN is typically 20 to 30% too narrow, by our tests."], "caution": "Some of these results are doubtful; see the notes after them.", "structure": {"cell": {"a": 5.678}, "sites": [["Al", "4a", 0, 0, 0], ["As", "4c", 0.25, 0.25, 0.25]], "relaxed_in": "r²SCAN", "starting_structure": "a measured one from the Crystallography Open Database"}, "values": {"host_band_gap_eV": 2.09, "stable_charges": [2, 1, 0, -1], "transition_levels": [{"charges": "+2/+1", "above_valence_band_eV": 0.26, "below_conduction_band_eV": 1.84}, {"charges": "+1/0", "above_valence_band_eV": 1.45, "below_conduction_band_eV": 0.64}, {"charges": "0/-1", "above_valence_band_eV": 1.47, "below_conduction_band_eV": 0.62}], "capture_of_a_carrier": {"charge_before": 0, "captures": "hole", "zero_phonon_line_eV": 1.45, "relaxation_energy_eV": 0.42, "mean_phonon_energy_meV": 26, "huang_rhys_factor": 15.9, "classical_barrier_to_nonradiative_capture_eV": 0.64, "emission_peak_if_radiative_eV": 1.03, "emission_width_at_300_K_eV": 0.36}}, "ground_state": {"method": "r²SCAN", "program": "our DFT code", "energy_above_hull_meV_per_atom": 0, "magnetic_order": "none"}, "notes_on_the_results": {"notes": ["Charges from +3 to −3 were calculated, in a supercell of 54 atoms whose images lie 12.0 Å apart. There, at one mean-value k-point, away from Γ, VASP relaxed 19 defect structures with PBEsol, and then, with r²SCAN, the best at each charge that the defect held. A relaxation stops, often at its first step in the second functional, once it is predicted to gain under 4 meV more in the first or 8 meV in the second, and that gain is counted. One that runs out of steps may have up to 50 meV left. The size correction (after Kumagai and Oba) uses a static permittivity of 10.2.", "VASP then relaxed the perfect cell and seven of the defect's structures in HSE06, on the same lattice. The perfect cell's atoms hardly moved. The valence-band top is the perfect cell's highest level, moved by r²SCAN's step from its k-point to the true top, and the gap of 2.1 eV is HSE06's by our DFT code.", "With r²SCAN, VASP also ran the states that are stable or nearly so in a larger supercell, of 128 atoms whose images lie 16.1 Å apart, but at a charge of 0, a carrier that was held in the first cell didn't stay localised there. So they all keep the first cell's energies, of which that state's is less sure than usual.", "As the Fermi level rises through the gap, the defect's charge goes from +2 to +1, then 0, then −1. (+2/+1) lies 0.26 eV above the valence-band top and 1.84 eV below the conduction-band bottom. (+1/0) lies 1.45 eV above the valence-band top and 0.64 eV below the conduction-band bottom. (0/−1) lies 1.47 eV above the valence-band top and 0.62 eV below the conduction-band bottom.", "Counting from the valence-band top, the study from r²SCAN's energies, in the same gap, has (+2/+1) at 0.23 eV; (+1/0) at 1.26 eV; (0/−1) unsettled at 1.64 eV; (−1/−2) at 2.07 eV. That study's energy at a charge of 0 isn't plain r²SCAN's, whose self-interaction tends to spread a carrier. The trapped electron's energy is taken from its orbital, as calculated in the same structure without that carrier. Not all of that study's levels are settled.", "At a charge of +2, with one unpaired electron and 51% of the atoms' spin on three Al, its 4 nearest Al (at first 2.46 Å away) move by 0.2 to 0.4 Å outwards. At a charge of +1, its 4 nearest Al (at first 2.46 Å away) move by up to 0.4 Å outwards and 0.1 Å inwards. At a charge of 0, with one unpaired electron and 55% of the atoms' spin on two Al, its 4 nearest Al (at first 2.46 Å away) move by up to 0.4 Å inwards. At a charge of −1, its 4 nearest Al (at first 2.46 Å away) move about 0.35 Å inwards.", "At a charge of −3 it can rearrange, but the best such structure that was found misses being stable by 0.10 eV where it comes nearest: one Al atom nearby moves 1.5 Å towards the site, and then has 3 Al at 2.56 to 2.63 Å and 2 As at 2.98 to 3.02 Å.", "The defect's own relaxation in HSE06 gained 0.00 eV at +2, 0.01 eV at +1, 0.02 eV at 0, 0.02 eV at −1, 0.00 eV at −2 and 0.02 eV at −3. With self-interaction taken out, the study in r²SCAN traps an electron 0.84 eV from the conduction-band bottom, at a charge of 0. Methods can differ by half an eV or more on such a carrier, even on one structure.", "At a charge of 0 the defect can capture a hole from the valence-band top, which frees 1.45 eV. The atoms then move, by 4.0 amu^½ Å in mass-weighted distance, and give 0.42 eV to phonons, so the emission peaks at 1.03 eV. Of that relaxation, 0.05 eV is the correction for the cell's size, mostly for the ions' polarisation beyond it. The motion and its forces are only those within the cell. By the forces that set off that motion, the phonons' mean energy is 26 meV, and so the Huang–Rhys factor is 16. That makes the band 0.25 eV wide at half its height in the cold, and 0.36 eV at 300 K. The two states' parabolas cross 0.64 eV up, which is the classical barrier to capture without light. Any error in HSE06's gap passes into these energies. Stiff modes rule the phonons' mean energy, so the Huang–Rhys factor is a lower bound. In our one test, HSE06 put the emission of C in GaN 0.6 eV too low.", "That near the valence-band top, and at so high a charge, (+2/+1) may not lie in the gap at all, given the error of the correction for the cell's size.", "The charge 0 is stable by only 0.01 eV, which is within this method's error, so it may not be stable at all."]}, "run_times": {"this_property": ["Our DFT code, r²SCAN single point (2 atoms, 6×6×6 k-mesh): 4 s on 4 vCPUs (AMD EPYC).", "Our DFT code, HSE06 single point with band energies (2 atoms, 6×6×6 k-mesh, bands at 1 k-point): 5 s on 16 vCPUs (AMD EPYC).", "Our DFT code, r²SCAN single point with band energies (2 atoms, 7×7×7 k-mesh, bands at 4 k-points): 5 s on 4 vCPUs (AMD EPYC).", "Our DFT code, r²SCAN DFPT Γ-point phonons, permittivity and Born charges with their ground state (2 atoms, 7×7×7 k-mesh, 7×7×7 k-mesh for the density and further k-points of its own for the field's response): 6 s on 4 vCPUs (AMD EPYC).", "pydefect, finite-size charge corrections, 37 runs: 2 to 3 s each on 4 vCPUs (Intel Xeon), summing to 75 s.", "Its runs, timed or not, include those on the perfect crystal, and the semilocal search for the defect's structures."]}}